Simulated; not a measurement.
{"title": "A matched pair for the selective deposition of Ru: Ru(tmm)(CO)₃, with AcOH as the inhibitor, on oxidised TiN and on SiO₂", "precursor": "Ru(tmm)(CO)₃ [tricarbonyl(trimethylenemethane)ruthenium]", "inhibitor": "AcOH [acetic acid]", "co-reactant": "H₂ [hydrogen]", "series": ["Selective deposition: Ru(tmm)(CO)₃ [tricarbonyl(trimethylenemethane)ruthenium], after AcOH [acetic acid], on two surfaces. The first is each member in turn, and the second is amorphous SiO₂ with 4.1 OH per nm²", "Selective deposition: Ru(tmm)(CO)₃ [tricarbonyl(trimethylenemethane)ruthenium], after each inhibitor, on two surfaces. The first is TiN(111), with a full layer of O in the places of the next N, and H on one O in three, and the second is amorphous SiO₂ with 4.1 OH per nm²"], "method": "Plane-wave PAW DFT, on periodic slabs. Learned potentials quenched any glass and proposed the poses and paths, and r²SCAN+rVV10 refined the lowest, so it gives the structures, bond lengths and charges. The other functionals' energies are single points on those structures, with hybrids only where the slab has a gap. A lower pose or path may exist, and only a few sorts of first reaction were searched. On a layer those were up to three sorts at what is left of the surface, and one attack on the inhibitor.", "known_errors": "Such calculations failed our test of whether they predict a measured selectivity. A kinetic rule, which we fixed beforehand, turned their energies into a call of growth on one surface, on the other, or with no selectivity. It was right for 22 of 50 published cases (44%), where always saying “no selectivity” is right for 25. Of the 25 selective cases it got 6 and had 3 backwards, and it called 9 of the other 25 selective. Where all the functionals agreed it was right for 19 of 38. On 24 further cases it got 11, as does that same guess. This tests the slabs, the energies and that rule together, and says nothing of any one energy's accuracy. The simpler comparisons of rates that are given here weren't tested themselves, and neither they nor the methods' agreement should be read as a forecast of whether or where a film grows. Each surface is one small, ideal patch, which is taken to stay as it is. A rate is that of the most reactive site that was found, however scarce, so a face with few such sites can seem as reactive as one with many. Steps, grain boundaries, dirt, later reactions, the precursor's decomposition in the gas and the growth of nuclei are left out, so a ratio of first steps' rates isn't a film's selectivity. This method's transition states missed our check against measurements: r²SCAN+rVV10 put 18 of 19, mostly of small molecules on silicon and metals, lower against the gas than experiments do, and was off by 0.38 eV on average (76% of their mean size, or 3.7 decades in a rate at 250 °C), and rev-vdW-DF2 by 0.30 eV (59%). A second check judged r²SCAN+rVV10's mean errors by pass marks that we fixed beforehand. Its measurements are mostly of small molecules, and its desorptions mostly of weakly bound ones, near 200 K. The 55 free-energy barriers to desorption from metals were 22% off, mostly too high, which passes, but is no better than guessing one value for all (rev-vdW-DF2 was 30% off, mostly too low, and misses). Without Au and Ag r²SCAN+rVV10's error is 32%, which would miss. The 31 on bare oxides and graphite were 18% off, which passes (rev-vdW-DF2 was 29% off, and misses). The 20 prefactors of desorption were 1.5 decades off, mostly too high, which only just passes, but is no better than guessing one value for all. The 16 free-energy barriers to a first reaction on metals were 26% off, mostly too low, which misses (rev-vdW-DF2 was 26% off, mostly too low, and misses). The 14 free-energy barriers to a layer's decomposition on metals were 51% off, mostly too high, which misses, and is no better than guessing one value for all (rev-vdW-DF2 was 50% off, and misses). The worst was four times too high, in a perfect layer that left its fragments no free site, and 3 more layers gave no value. The 10 chances that a precursor reacts at a collision were 4.2 decades off, too high in 8, which misses, and is no better than guessing one value for all (rev-vdW-DF2 was 4.0 decades off, too high in 8, and misses). About half of those references are our estimates from the dose that saturates a face, whereas the calculation is for its best site. The 12 chances that H₂ or CH₄ reacts at a collision with a metal were 1.6 decades off, too high in 12, which passes (rev-vdW-DF2 was 1.0 decades off, too high in 10, and passes). The 43 full layers' densities were 27% off, which misses. On metals the outcome was right for 42 of 43 molecules that react on heating, and 18 of 27 that leave whole, which misses. Another 5 of its slowest cases hadn't ended. No rate was checked for a precursor of Mo, Ru or Hf, on a native oxide, or for any precursor on a layer. Our oxidised TiN ends in a closed, ordered layer, in which each O is bonded to three Ti, with no terminal OH or open Ti. In r²SCAN+rVV10 at 250 °C, eight inhibitors reacted 3 to 26 decades more slowly on it than on our amorphous TiO₂, so a real, disordered oxide on TiN may be far more reactive. The SiO₂ slab isn't in its lowest form. The values here count from the slab as it was prepared, unless they say otherwise.", "definitions": "Energies are electronic ones, in eV, with no zero-point term. A binding energy, a top and a reaction energy count from the surface and the molecule apart, and are negative where they lie lower. A reaction's top is its highest saddle, or what stands in for one, and its products may lie higher still. Its barrier is that top above the whole molecule's bound state, as it's given. No barrier was searched between that state and the gas or a path's start, so the desorption barrier is taken as the binding's size. A reaction's values are those of the site where its path was followed, and its product may lie lower at another. A table of the fastest reaction's rates takes each method's own fastest at each temperature. But on a layer each reaction's way in from the gas was followed too, and gives the top where it's the harder step. A layer's loss counts from the intact layer, with any co-reactant apart. It's that of one of the better-held molecules, so a weaker one may go sooner, and the last ones later. A method that has no value for it is given r²SCAN+rVV10's in the fates. Those and the uptakes are a freshly dosed layer's, before any co-reactant. A star marks what is bound to the surface, and ·H a molecule or ligand that has taken up a hydrogen.", "rates": {"about": "Rates are by transition-state theory, from each named method's energies on r²SCAN+rVV10's structures, with a value for each temperature. The spread is the range of the methods' logarithms. rev-vdW-DF2 and optB88-vdW are close kin, so their agreement shows little. Gases are ideal, with their translation, rigid rotation, symmetry number and spin. Calculated vibrations are r²SCAN+rVV10's harmonic ones, of the whole molecule and of the surface's light atoms that it engages. A small imaginary one counts as real, and any under 50 cm⁻¹ is raised to that. Estimated vibrations come from a rule of ours, which turns a gas's rigid motions into soft vibrations and is fitted to calculated ones, so their prefactors are only typical ones. On 919 calculated states, most of them outside that fit, it misses the free energy's thermal part by 12% on average (about 13-fold in a rate at 280 °C), and by far more with bulky ligands, so it's shifted to match a like calculated state where there is one. For a bulky precursor that is bonded or reacting on an insulator's layer, that shift instead comes from fits of ours to how tightly its structure is held, made on about 4,000 calculated states. With each face left out in turn, they miss those states' thermal part by 5% on average (about threefold in a rate at 250 °C). They're less sure in the most crowded states, and at a top that is no saddle. Every site is taken to cover 0.2 nm², to match the calculated one, to ignore its neighbours and to trap each molecule that strikes it while it's empty. Desorption follows from that by detailed balance. “At once” marks a constant over kT/h, about 10¹³ s⁻¹, where this theory fails and no spread is given. A reaction's rate is how fast an unreacted site is converted for good, if that were its only reaction. A product can fall back until its by-product leaves, or until a further step uses it up, which is assumed to take a second. Only the time that a site spends unreacted is counted, so a rate can exceed that step's. A layer's group that leaves as a molecule counts as lost only once it's in the gas. The rate includes the wait for a molecule, so it can't exceed the collisions, and methods that all reach that limit may still differ on the barrier. Tunnelling, other conformers and a weakly bound molecule's free gliding are left out, so the spread isn't the whole error. These are single steps on an ideal face, and not rates of growth.", "celsius": [150, 250, 350], "pressures_Pa": {"precursor": 10, "inhibitor": 100, "co-reactant": 100}}, "surfaces": {"oxidised TiN": {"is": "TiN(111), with a full layer of O in the places of the next N, and H on one O in three", "note": "The full, ordered layer is an idealised ending.", "work_function_eV": {"r²SCAN+rVV10": 3.53}}, "SiO₂": {"is": "amorphous SiO₂ with 4.1 OH per nm²", "note": "This is one patch of 1.5 nm² of one glass, whose sites differ from each other and from other patches'. It has strained small rings, and hollows about 5 Å deep.", "its_form_here": "These are the values of another form of the surface, 0.02 eV below the prepared one in r²SCAN+rVV10, to which it relaxed once a molecule was taken off.", "slab's_band_edges_from_the_vacuum_eV": {"r²SCAN+rVV10": {"highest_filled": -7.92, "lowest_empty": -1.73}, "HSE06-D3(BJ)": {"highest_filled": -8.86, "lowest_empty": -1.55}}}}, "precursor_on_the_clean_surfaces": {"SiO₂": {"cell": "1.45 nm², 101 atoms before the gas, 1×1 k-points and 540 eV", "whole_molecule": {"held_by": "1 hydrogen bond between its O and the face's H", "shortest_distances_Å": {"its O to the face's H": 2.04}, "bader_charge_of_the_bound_molecule_e": 0.04, "binding_energy_eV": {"r²SCAN+rVV10": -0.86, "rev-vdW-DF2": -0.73, "optB88-vdW": -1.06, "HSE06-D3(BJ)": -0.93, "ωB97M-V": -0.89, "spread": "0.33 eV (38%)"}, "vibrations": "calculated", "desorption": {"log10_prefactor_per_second_at_250_C": 17.6, "log10_rate_constant_per_second": {"r²SCAN+rVV10": [8.8, 10.5, 11.6], "rev-vdW-DF2": [10.3, 12.7], "optB88-vdW": [6.3, 8.5, 9.9], "HSE06-D3(BJ)": [7.9, 9.8, 11.0], "ωB97M-V": [8.4, 10.2, 11.4]}}}, "fastest_reaction_by_r²SCAN+rVV10_at_250_C": {"equation": "O–H* + Ru(tmm)(CO)₃ → O–Ru(CO)₃(tmm·H)*", "doubts": ["Some of these results are doubtful; see the notes after them."], "sort": "addition of the face's O–H to its tmm ligand and its Ru", "lengths_at_its_top_Å": {"O–H, parting": 1.51, "H–C, forming": 1.3, "Ru–O, forming": 3.41}, "bader_charge_of_the_gas's_atoms_at_its_end_e": 0.73, "barrier_eV": {"r²SCAN+rVV10": 1.03, "rev-vdW-DF2": 0.96, "optB88-vdW": 0.96, "HSE06-D3(BJ)": 1.05, "ωB97M-V": 1.02, "spread": "0.09 eV (9%)"}, "top_eV": {"r²SCAN+rVV10": 0.17, "rev-vdW-DF2": 0.24, "optB88-vdW": -0.1, "HSE06-D3(BJ)": 0.12, "ωB97M-V": 0.13, "spread": "0.34 eV (200%)"}, "vibrations": "calculated", "log10_prefactor_per_second_at_250_C": 12.0, "notes_on_the_results": {"doubts": ["By r²SCAN+rVV10 at 250 °C its product mostly falls back, so its rate rests on the assumed further step, and would be higher if that is quicker.", "Its reaction energy is that of a lower form of the product, to which no way was calculated."]}}, "other_reactions": [{"equation": "Ru(tmm)(CO)₃ → Ru(tmm)(CO)₂* + CO", "doubts": ["Some of these results are doubtful; see the notes after them."], "r²SCAN+rVV10": {"top_eV": 1.03, "reaction_energy_with_the_by_product_in_the_gas_eV": 0.93}, "notes_on_the_results": {"doubts": ["Its saddle is very loose, or another motion's."]}}]}}, "inhibitor_on_the_clean_surfaces": {"oxidised TiN": {"cell": "0.93 nm², 112 atoms before the gas, 3×3 k-points and 540 eV", "whole_molecule": {"held_by": "1 hydrogen bond between its H and the face's O and 2 hydrogen bonds between its O and the face's H", "shortest_distances_Å": {"its H to the face's O": 1.59, "its O to the face's H": 1.67}, "its_most_stretched_bond": "O–H, by 4%", "bader_charge_of_the_bound_molecule_e": -0.01, "binding_energy_eV": {"r²SCAN+rVV10": -0.96, "rev-vdW-DF2": -0.89, "optB88-vdW": -0.97, "spread": "0.08 eV (8%)"}, "vibrations": "calculated", "desorption": {"log10_prefactor_per_second_at_250_C": 17.2, "log10_rate_constant_per_second": {"r²SCAN+rVV10": [6.5, 8.6, 10.0], "rev-vdW-DF2": [7.5, 9.4, 10.6], "optB88-vdW": [6.4, 8.5, 9.9], "spread": [1.1, 0.9, 0.7]}}}, "fastest_reaction_by_r²SCAN+rVV10_at_250_C": {"equation": "OH* + AcOH → OAc* + H₂O", "doubts": ["Some of these results are doubtful; see the notes after them."], "sort": "condensation of its O–H with the face's O–H group", "lengths_at_its_top_Å": {"O–H, parting": 1.47, "H–O, forming": 1.0, "Ti–O, forming": 2.06}, "barrier_eV": {"r²SCAN+rVV10": 2.55, "rev-vdW-DF2": 2.56, "optB88-vdW": 2.54, "spread": "0.02 eV (1%)"}, "top_eV": {"r²SCAN+rVV10": 1.58, "rev-vdW-DF2": 1.68, "optB88-vdW": 1.57, "spread": "0.11 eV (7%)"}, "reaction_energy_with_the_by_product_in_the_gas_eV": {"r²SCAN+rVV10": 0.18, "rev-vdW-DF2": 0.19, "optB88-vdW": 0.11, "spread": "0.08 eV (44%)"}, "desorption_barrier_of_the_by_product_eV": {"r²SCAN+rVV10": 0.81, "rev-vdW-DF2": 0.74, "optB88-vdW": 0.77, "spread": "0.07 eV (9%)"}, "vibrations": "calculated", "log10_prefactor_per_second_at_250_C": 12.2, "notes_on_the_results": {"doubts": ["Another proposed path, which might be lower, came to nothing in DFT.", "Its saddle is very loose, or another motion's."]}}, "log10_rate_of_the_fastest_reaction_per_site_per_second": {"r²SCAN+rVV10": [-19.4, -15.6, -13.1], "rev-vdW-DF2": [-20.5, -16.5, -13.8], "optB88-vdW": [-19.3, -15.5, -13.0], "spread": [1.2, 1.0, 0.8]}}, "SiO₂": {"cell": "1.45 nm², 101 atoms before the gas, 1×1 k-points and 540 eV", "whole_molecule": {"held_by": "2 hydrogen bonds between its O and the face's H and 1 hydrogen bond between its H and the face's O", "shortest_distances_Å": {"its O to the face's H": 1.74, "its H to the face's O": 1.82}, "bader_charge_of_the_bound_molecule_e": 0.03, "binding_energy_eV": {"r²SCAN+rVV10": -1.1, "rev-vdW-DF2": -1.05, "optB88-vdW": -1.18, "HSE06-D3(BJ)": -1.12, "ωB97M-V": -1.06, "spread": "0.13 eV (12%)"}, "vibrations": "calculated", "desorption": {"log10_prefactor_per_second_at_250_C": 17.8, "log10_rate_constant_per_second": {"r²SCAN+rVV10": [5.9, 8.2, 9.7], "rev-vdW-DF2": [6.5, 8.7, 10.1], "optB88-vdW": [4.9, 7.4, 9.0], "HSE06-D3(BJ)": [5.7, 8.0, 9.6], "ωB97M-V": [6.4, 8.6, 10.0], "spread": [1.6, 1.3, 1.1]}}}, "fastest_reaction_by_r²SCAN+rVV10_at_250_C": {"equation": "OH* + AcOH → OAc* + H₂O", "sort": "condensation of its O–H with the face's O–H group", "lengths_at_its_top_Å": {"O–H, parting": 1.17, "Si–O, parting": 1.78, "H–O, forming": 1.22, "Si–O, forming": 1.84}, "barrier_eV": {"r²SCAN+rVV10": 1.08, "rev-vdW-DF2": 1.09, "optB88-vdW": 1.15, "HSE06-D3(BJ)": 1.16, "ωB97M-V": 1.15, "spread": "0.08 eV (7%)"}, "top_eV": {"r²SCAN+rVV10": -0.02, "rev-vdW-DF2": 0.04, "optB88-vdW": -0.04, "HSE06-D3(BJ)": 0.04, "ωB97M-V": 0.09, "spread": "0.13 eV"}, "reaction_energy_with_the_by_product_in_the_gas_eV": {"r²SCAN+rVV10": 0.02, "rev-vdW-DF2": 0.08, "optB88-vdW": -0.01, "HSE06-D3(BJ)": 0.03, "ωB97M-V": -0.02, "spread": "0.10 eV"}, "the_same_with_the_product_settled_to_a_lower_form_which_the_rates_do_not_use_eV": {"r²SCAN+rVV10": -0.14, "rev-vdW-DF2": -0.14, "optB88-vdW": -0.2, "HSE06-D3(BJ)": -0.17, "ωB97M-V": -0.16, "spread": "0.06 eV (43%)"}, "desorption_barrier_of_the_by_product_eV": {"r²SCAN+rVV10": 0.55, "rev-vdW-DF2": 0.53, "optB88-vdW": 0.59, "HSE06-D3(BJ)": 0.54, "ωB97M-V": 0.48, "spread": "0.11 eV (20%)"}, "vibrations": "calculated", "log10_prefactor_per_second_at_250_C": 12.2}, "log10_rate_of_the_fastest_reaction_per_site_per_second": {"r²SCAN+rVV10": [-0.1, 0.0, 0.0], "rev-vdW-DF2": [-0.7, -0.6, -0.6], "optB88-vdW": [-0.5, 0.1, 0.1], "HSE06-D3(BJ)": [-0.9, -0.6, -0.6], "ωB97M-V": [-1.3, -1.1, -0.9], "spread": [1.2, 1.2, 1.0]}, "other_reactions": [{"equation": "AcOH → OAc* + H*, by O–H scission, opening one of the face's Si–O bonds", "doubts": ["Its top is the highest structure on the lowest way through all that DFT's search calculated, and may be no true saddle.", "Some of these results are doubtful; see the notes after them."], "r²SCAN+rVV10": {"top_eV": -0.06, "reaction_energy_eV": -0.92}, "notes_on_the_results": {"doubts": ["At 250 °C its product mostly falls back.", "Its top has no imaginary vibration among the atoms that were moved, so it's very flat, or needs more of the face to move."]}}]}}, "inhibitor_layers": {"oxidised TiN": {"no_layer": "No layer was built, since by r²SCAN+rVV10 the whole molecule leaves within a second even at 100 °C, and no reaction that was found would leave a lasting product within an hour at 1 kPa and up to 400 °C."}, "SiO₂": {"form": "a layer of C₂H₃O₂ from AcOH, held by O–Si bonds, in place of some of the face's OH (AcOH + OH* → C₂H₃O₂* + H₂O)", "molecules_in_the_cell": 5, "molecules_per_nm2": 3.4, "height_Å": 2.2, "bonds_to_the_face": {"O–Si": {"for_each_molecule": 1.0, "mean_Å": 1.65}}, "hydrogen_bonds": {"the face's O–H to its O": {"for_each_molecule": 0.2, "mean_Å": 1.73}}, "share_of_the_face_hidden_from_above": 0.6, "widest_opening_from_above_Å": 4.5, "widest_opening_with_one_missing_Å": 7.0, "face's_protons_left_in_the_cell": {"O–H": 1}, "energy_of_adding_the_first_eV": {"r²SCAN+rVV10": -0.14, "rev-vdW-DF2": -0.14, "optB88-vdW": -0.2, "HSE06-D3(BJ)": -0.17, "ωB97M-V": -0.16, "spread": "0.06 eV (43%)"}, "loss_by_heat": {"equation": "C₂H₃O₂* + H* → AcOH", "doubts": ["Some of these results are doubtful; see the notes after them."], "top_eV": {"r²SCAN+rVV10": 1.04, "rev-vdW-DF2": 0.92, "optB88-vdW": 0.96, "HSE06-D3(BJ)": 1.13, "ωB97M-V": 1.04, "spread": "0.21 eV (20%)"}, "reaction_energy_with_the_by_product_in_the_gas_eV": {"r²SCAN+rVV10": 1.58, "rev-vdW-DF2": 1.35, "optB88-vdW": 1.54, "HSE06-D3(BJ)": 1.57, "ωB97M-V": 1.6, "spread": "0.25 eV (16%)"}, "vibrations": "calculated", "log10_rate_per_molecule_per_second": {"r²SCAN+rVV10": [0.2, 3.3, 5.2], "rev-vdW-DF2": [2.6, 4.8, 6.3], "optB88-vdW": [0.8, 3.9, 5.8], "HSE06-D3(BJ)": [0.0, 2.8, 4.6], "ωB97M-V": [0.0, 3.3, 5.2], "spread": [2.6, 2.0, 1.7]}, "notes_on_the_results": {"doubts": ["The step C₂H₃O₂* + H* → AcOH uses up a cell's 1 remaining acidic H, so by itself it can take at most 1 of its 5 molecules, and only thins the layer.", "The layer is crowded, in that its weakest molecule gains 0.3 eV less than a lone one in r²SCAN+rVV10. Any one molecule's loss can relieve that, so a fast loss may only thin the layer."]}}, "loss_by_H₂": {"equation": "C₂H₃O₂* + H₂ → AcOH + H*", "doubts": ["Some of these results are doubtful; see the notes after them."], "top_eV": {"r²SCAN+rVV10": 1.58, "rev-vdW-DF2": 1.58, "optB88-vdW": 1.64, "HSE06-D3(BJ)": 1.6, "ωB97M-V": 1.76, "spread": "0.18 eV (11%)"}, "reaction_energy_with_the_by_product_in_the_gas_eV": {"r²SCAN+rVV10": 1.15, "rev-vdW-DF2": 1.04, "optB88-vdW": 1.22, "HSE06-D3(BJ)": 1.04, "ωB97M-V": 1.14, "spread": "0.18 eV (16%)"}, "vibrations": "calculated", "log10_rate_per_molecule_per_second": {"r²SCAN+rVV10": [-16.6, -12.8, -10.3], "rev-vdW-DF2": [-16.5, -12.8, -10.2], "optB88-vdW": [-17.3, -13.4, -10.8], "HSE06-D3(BJ)": [-16.8, -13.0, -10.4], "ωB97M-V": [-18.7, -14.5]}, "notes_on_the_results": {"doubts": ["The layer is crowded, in that its weakest molecule gains 0.3 eV less than a lone one in r²SCAN+rVV10. Any one molecule's loss can relieve that, so a fast loss may only thin the layer."]}}}}, "precursor_on_a_full_layer": {"SiO₂": {"note": "These take the layer as given, though r²SCAN+rVV10 doesn't show it to stay at 150 or 250 or 350 °C.", "cell": "1.45 nm², with 126 atoms in the slab and its layer, 1×1 k-points and a cutoff of 540 eV", "whole_molecule": {"held_by": "no bond or hydrogen bond, going by distances", "shortest_distances_Å": {"its C to an inhibitor's O": 3.03}, "height_of_its_Ru_above_the_undisturbed_layer's_highest_heavy_atom_Å": 0.7, "bader_charge_of_the_bound_molecule_e": 0.01, "binding_energy_eV": {"r²SCAN+rVV10": -0.61, "rev-vdW-DF2": -0.54, "optB88-vdW": -0.8, "HSE06-D3(BJ)": -0.64}, "vibrations": "estimated", "desorption": {"log10_prefactor_per_second_at_250_C": 17.6, "log10_rate_constant_per_second": {"r²SCAN+rVV10": [11.6, 12.8, "at once"], "rev-vdW-DF2": [12.5, "at once", "at once"], "optB88-vdW": [9.4, 12.0], "HSE06-D3(BJ)": [11.2, 12.4, "at once"], "ωB97M-V": [12.3, "at once"]}}}, "fastest_reaction_by_r²SCAN+rVV10_at_250_C": {"equation": "[C₂H₃O₂]* + Ru(tmm)(CO)₃ → [C₂H₃O₂]Ru(tmm)(CO)₂* + CO, where the inhibitor's group is in square brackets", "doubts": ["Some of these results are doubtful; see the notes after them."], "sort": "an attack at a lone pair of the inhibitor's O", "lengths_at_its_top_Å": {"Ru–C, parting": 2.78, "Ru–O, forming": 2.63}, "barrier_eV": {"r²SCAN+rVV10": 1.86, "rev-vdW-DF2": 1.84, "optB88-vdW": 1.81, "HSE06-D3(BJ)": 1.89, "ωB97M-V": 1.73, "spread": "0.16 eV (9%)"}, "reaction_energy_with_the_by_product_in_the_gas_eV": {"r²SCAN+rVV10": 0.91, "rev-vdW-DF2": 0.96, "optB88-vdW": 0.74, "HSE06-D3(BJ)": 0.88, "ωB97M-V": 0.65, "spread": "0.31 eV (34%)"}, "desorption_barrier_of_the_by_product_eV": {"r²SCAN+rVV10": 0.15, "rev-vdW-DF2": 0.15, "optB88-vdW": 0.23, "HSE06-D3(BJ)": 0.18, "ωB97M-V": 0.17, "spread": "0.08 eV (53%)"}, "vibrations": "estimated", "log10_prefactor_per_second_at_250_C": 13.5, "notes_on_the_results": {"doubts": ["Its saddle wasn't followed down to the reactants and the products."]}}, "log10_rate_of_the_fastest_reaction_per_site_per_second": {"r²SCAN+rVV10": [-15.7, -12.7, -10.7], "rev-vdW-DF2": [-16.3, -13.2, -11.1], "optB88-vdW": [-12.9, -10.5, -8.8], "HSE06-D3(BJ)": [-15.6, -12.6, -10.6]}, "other_reactions": [{"equation": "O–H* + Ru(tmm)(CO)₃ → O–Ru(CO)₃(tmm·H)*", "doubts": ["Some of these results are doubtful; see the notes after them."], "notes_on_the_results": {"doubts": ["At 250 °C its product mostly falls back.", "Its saddle wasn't followed down to the reactants and the products.", "Other bonds changed too, or an inhibitor was pushed up, and the energies include that."]}}]}}, "precursor_on_a_layer_with_one_molecule_missing": {"SiO₂": {"note": "These take the layer as given, though r²SCAN+rVV10 doesn't show it to stay at 150 or 250 or 350 °C.", "cell": "1.45 nm², with 121 atoms in the slab and its layer, 1×1 k-points and a cutoff of 540 eV", "whole_molecule": {"held_by": "no bond or hydrogen bond, going by distances", "shortest_distances_Å": {"its O to an inhibitor's C": 2.84}, "height_of_its_Ru_above_the_undisturbed_layer's_highest_heavy_atom_Å": 0.1, "bader_charge_of_the_bound_molecule_e": 0.0, "binding_energy_eV": {"r²SCAN+rVV10": -0.65, "rev-vdW-DF2": -0.53, "optB88-vdW": -0.79, "HSE06-D3(BJ)": -0.65, "ωB97M-V": -0.69, "spread": "0.26 eV (40%)"}, "vibrations": "estimated", "desorption": {"log10_prefactor_per_second_at_250_C": 17.6, "log10_rate_constant_per_second": {"r²SCAN+rVV10": [11.2, 12.4, "at once"], "rev-vdW-DF2": [12.6, "at once", "at once"], "optB88-vdW": [9.5, 11.0, 12.1], "HSE06-D3(BJ)": [11.1, 12.4, "at once"], "ωB97M-V": [10.6, 12.0, 12.9], "spread": [3.1, null, null]}}}, "fastest_reaction_by_r²SCAN+rVV10_at_250_C": {"equation": "O–H* + Ru(tmm)(CO)₃ → O–Ru(CO)₃(tmm·H)*", "doubts": ["Some of these results are doubtful; see the notes after them."], "sort": "addition of the face's O–H to its tmm ligand and its Ru", "lengths_at_its_top_Å": {"O–H, parting": 1.6, "H–C, forming": 1.23, "Ru–O, forming": 2.99}, "barrier_eV": {"r²SCAN+rVV10": 1.44, "rev-vdW-DF2": 1.32, "optB88-vdW": 1.26, "HSE06-D3(BJ)": 1.42, "ωB97M-V": 1.42, "spread": "0.18 eV (12%)"}, "top_eV": {"r²SCAN+rVV10": 0.79, "rev-vdW-DF2": 0.79, "optB88-vdW": 0.47, "HSE06-D3(BJ)": 0.77, "ωB97M-V": 0.73, "spread": "0.32 eV (41%)"}, "reaction_energy_eV": {"rev-vdW-DF2": -0.29, "optB88-vdW": -0.68, "HSE06-D3(BJ)": -0.39, "ωB97M-V": -0.5}, "vibrations": "calculated and estimated", "log10_prefactor_per_second_at_250_C": 12.5, "notes_on_the_results": {"doubts": ["By r²SCAN+rVV10 at 250 °C its product mostly falls back, so its rate rests on the assumed further step, and would be higher if that is quicker."]}}, "log10_rate_of_the_fastest_reaction_per_site_per_second": {"r²SCAN+rVV10": [-10.7, -10.4, -10.7], "rev-vdW-DF2": [-11.3, -11.0], "optB88-vdW": [-7.0, -8.0, -8.0], "HSE06-D3(BJ)": [-10.5, -10.8, -10.1], "ωB97M-V": [-9.9, -9.8, -8.6]}, "other_reactions": [{"equation": "Ru(tmm)(CO)₃ → Ru(tmm)(CO)₂* + CO", "r²SCAN+rVV10": {"top_eV": 1.25, "reaction_energy_with_the_by_product_in_the_gas_eV": 1.31}}, {"equation": "[C₂H₃O₂]* + Ru(tmm)(CO)₃ → [C₂H₃O₂]Ru(tmm)(CO)₂* + CO, where the inhibitor's group is in square brackets", "doubts": ["Some of these results are doubtful; see the notes after them."], "r²SCAN+rVV10": {"reaction_energy_with_the_by_product_in_the_gas_eV": 0.98}, "notes_on_the_results": {"doubts": ["Its saddle wasn't followed down to the reactants and the products."]}}]}}}